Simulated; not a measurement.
{"formula": "Ca3EuZr4O12", "space_group": "Pm", "property": "electric field gradients and quadrupole couplings", "method": {"name": "r²SCAN", "program": "dft", "known_error": "In our tests on 74 crystals, none a known magnet or with a U, 83 quadrupole couplings lay typically 10% from the measured ones, but small ones can be far off, and in four salts with nearly degenerate d orbitals Fe's Mössbauer splittings were mostly 1.6 to 3 times too large."}, "notes": ["The gradients are for atoms at rest. Vzz is the tensor's principal value of largest size. A coupling is the size of eQVzz/h, for the isotope's tabulated quadrupole moment Q (Stone, IAEA, INDC(NDS)-0833, 2021). A site's number counts its element's sites in the structure's order.", "Spin–orbit coupling is left out, which can move the gradients at and beside Eu. In our tests it moved some heavy elements' by next to nothing, and Bi's in Bi₂Se₃ by over half.", "We haven't compared a gradient at Eu with measurement, so the known error doesn't cover it.", "The gradients are those of the magnetic state, whose order, uneven filling of the orbitals or slight distortion can give a site a gradient or an asymmetry that the structure's symmetry forbids. Where it makes a site's atoms differ, the largest is given. An NQR line leaves out the hyperfine field of that order, which would split it.", "The remaining notes are on the crystal's structure and ground state.", "r²SCAN can make the volume of a compound of divalent Eu 5% too small.", "r²SCAN puts europium's filled 4f states too high, so the real gap may be much wider than r²SCAN's.", "r²SCAN can choose the wrong magnetic order, or give one to a crystal that really has none."], "caution": "Some of these results are doubtful; see the notes after them.", "structure": {"cell": {"a": 5.62, "b": 8.052, "c": 5.791, "beta": 90.11}, "sites": [["Ca", "1a", 0, 0, 0], ["Ca", "1a", 0.4773, 0, 0.5069], ["Ca", "1b", 0.5039, 0.5, 0.6057], ["Eu", "1b", 0.9745, 0.5, 0.1028], ["Zr", "2c", 0.4874, 0.2474, 0.0544], ["Zr", "2c", 0.9884, 0.2483, 0.5528], ["O", "1a", 0.5964, 0, 0.0991], ["O", "1a", 0.8821, 0, 0.5916], ["O", "1b", 0.0949, 0.5, 0.529], ["O", "1b", 0.3976, 0.5, 0.0123], ["O", "2c", 0.1843, 0.1944, 0.2523], ["O", "2c", 0.2864, 0.1909, 0.7568], ["O", "2c", 0.685, 0.3058, 0.3537], ["O", "2c", 0.7836, 0.2985, 0.847]], "relaxed_in": "r²SCAN", "starting_structure": "a guess, made by putting other elements into another crystal's structure, and relaxing or resizing it with learned potentials"}, "values": {"sites": {"Ca1": {"Vzz_1e21_V_per_m2": -2.14, "asymmetry": 0.52, "isotope": "43Ca", "quadrupole_coupling_size_MHz": 2.12, "highest_NQR_line_MHz": 0.441}, "Ca2": {"Vzz_1e21_V_per_m2": -2.93, "asymmetry": 0.24, "isotope": "43Ca", "quadrupole_coupling_size_MHz": 2.89, "highest_NQR_line_MHz": 0.616}, "Ca3": {"Vzz_1e21_V_per_m2": -2.73, "asymmetry": 0.25, "isotope": "43Ca", "quadrupole_coupling_size_MHz": 2.7, "highest_NQR_line_MHz": 0.574}, "Eu": {"Vzz_1e21_V_per_m2": -10.2, "asymmetry": 0.08, "isotope": "151Eu", "quadrupole_coupling_size_MHz": 223, "highest_NQR_line_MHz": 66.7}, "Zr1": {"Vzz_1e21_V_per_m2": -2.34, "asymmetry": 0.95, "isotope": "91Zr", "quadrupole_coupling_size_MHz": 9.97, "highest_NQR_line_MHz": 2.66}, "Zr2": {"Vzz_1e21_V_per_m2": 2.13, "asymmetry": 0.28, "isotope": "91Zr", "quadrupole_coupling_size_MHz": 9.05, "highest_NQR_line_MHz": 2.67}, "O1": {"Vzz_1e21_V_per_m2": 0.72, "asymmetry": 0.05, "Vzz_axis": "at 88° to its shortest bond (to Zr)", "isotope": "17O", "quadrupole_coupling_size_MHz": 0.448, "highest_NQR_line_MHz": 0.134}, "O2": {"Vzz_1e21_V_per_m2": 0.6, "asymmetry": 0.06, "Vzz_axis": "at 84° to its shortest bond (to Zr)", "isotope": "17O", "quadrupole_coupling_size_MHz": 0.374, "highest_NQR_line_MHz": 0.112}, "O3": {"Vzz_1e21_V_per_m2": 0.5, "asymmetry": 0.73, "Vzz_axis": "at 89° to its shortest bond (to Zr)", "isotope": "17O", "quadrupole_coupling_size_MHz": 0.312, "highest_NQR_line_MHz": 0.086}, "O4": {"Vzz_1e21_V_per_m2": 0.6, "asymmetry": 0.23, "Vzz_axis": "at 89° to its shortest bond (to Zr)", "isotope": "17O", "quadrupole_coupling_size_MHz": 0.372, "highest_NQR_line_MHz": 0.111}, "O5": {"Vzz_1e21_V_per_m2": 1.63, "asymmetry": 0.17, "Vzz_axis": "at 87° to its shortest bond (to Zr)", "isotope": "17O", "quadrupole_coupling_size_MHz": 1.01, "highest_NQR_line_MHz": 0.301}, "O6": {"Vzz_1e21_V_per_m2": 1.15, "asymmetry": 0.29, "Vzz_axis": "at 89° to its shortest bond (to Zr)", "isotope": "17O", "quadrupole_coupling_size_MHz": 0.714, "highest_NQR_line_MHz": 0.211}, "O7": {"Vzz_1e21_V_per_m2": 1.54, "asymmetry": 0.19, "Vzz_axis": "at 81° to its shortest bond (to Zr)", "isotope": "17O", "quadrupole_coupling_size_MHz": 0.956, "highest_NQR_line_MHz": 0.285}, "O8": {"Vzz_1e21_V_per_m2": 1.55, "asymmetry": 0.11, "Vzz_axis": "at 88° to its shortest bond (to Zr)", "isotope": "17O", "quadrupole_coupling_size_MHz": 0.962, "highest_NQR_line_MHz": 0.288}}}, "ground_state": {"method": "r²SCAN", "program": "dft", "energy_above_hull_meV_per_atom": 3, "magnetic_order": "ferromagnetic", "kind_of_order_is_decided_in_this_method": false}, "notes_on_the_results": {"notes": ["By Löwdin's projections, O5's p orbital along the axis of Vzz holds 1.67 electrons, and the two across it 1.68 each on average; O7's p orbital along the axis of Vzz holds 1.66 electrons, and the two across it 1.68 each on average; O8's p orbital along the axis of Vzz holds 1.67 electrons, and the two across it 1.67 each on average. These counts move charge from anions to cations, so they compare only between sites with like neighbours, and to about 0.03 electron. In our tests an imbalance of under 0.2 electron followed the gradient poorly.", "Where the asymmetry is near 1, Vzz's sign and axis say little.", "The remaining notes are on the crystal's structure and ground state.", "The magnetic order is undecided, since the lowest states are too close to rank with confidence."]}, "run_times": {"this_property": ["r²SCAN single point with electric field gradients (20 atoms, 160 k-points, spin-polarised): 1.8 min on 16 vCPUs (Intel Xeon).", "r²SCAN single point (20 atoms, 160 k-points, spin-polarised): 2.9 min on 16 vCPUs (Intel Xeon).", "Together these used 74 vCPU-minutes."]}}